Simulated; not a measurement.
{"material": "amorphous SiO₂/largely crystalline HfO₂ with an oxide layer of Hg, at 10.9×10¹⁴ cations/cm²", "family": "thinner and thicker dipole layers between amorphous silica and largely crystalline hafnia", "design": {"dopant": "Hg", "codopant": null, "share": 50, "cations": 12}, "added_cations_1e14_per_cm2": {"Hg": 10.88}, "method": "Learned potentials made this structure. NEP89 quenched the two films, and PET-MAD relaxed them, and then, with every mass set to 25 u, melted the middle of the stack at 5000 K, held it at 3200 K for 4.5 ps, cooled it to 1400 K in 9 ps and then to 100 K, and relaxed it. r²SCAN at 500 eV (PAW, Γ point, dipole correction) then relaxed it for up to 12 steps, towards 0.12 eV/Å. Atoms tagged 0 stayed where the potentials put them, and those tagged 2 moved as one body. The undoped stacks' and crystalline oxides' values were calculated beforehand in the DFT code, with the same PAW files. A threshold shift is the vacuum step of a blank, which is the same stack with a layer of HfO₂, less this stack's. The blank's layer has as many cations as this one. What HSE06 adds to the blank is taken from a blank with eight. No cell was tested for whether bonds still join the silica to the hafnia.", "check_against_measurements": "At this dose the method failed its check. With La, Al and Y, mean shifts from the blank were 0.37 V off, where predicting no shift gives 0.29, though the three came out in the measured order. From the stack with no layer, which wasn't the check's zero, they were 0.20 V off. The measured values were interpolated or scaled from other doses, and the other elements and quantities are unchecked at this one. No measured shift was compared for Hg.", "limits": "There is no silicon channel, gate metal or fixed charge, and the layer was put at the interface by hand. The potentials have no explicit long-range electrostatics. PET-MAD's energies favour large dipoles more than r²SCAN's do, so it probably exaggerates differences between layers. The slab's free faces can set its gap. The melt's height is fixed by an assumed volume for each oxide, which the added thickness mostly repeats.", "note": "This is one small glass. Its step scatters from glass to glass by 0.6 to 1.2 V, depending on the layer, so only the mean of many is a prediction. A state's shares are as the DFT code divides it among the atoms, and another division would give other shares.", "zero_of_the_shifts": "The blank only adds HfO₂ to HfO₂, which should shift nothing, yet its vacuum step lies 0.41 ± 0.05 V from that of the stack with no layer, for an unknown cause. So the zero of these shifts is unsure by about that much, and those from the blank were mostly more negative than the measured ones.", "r2SCAN": {"vacuum_step_hafnia_less_silica_eV": -0.079, "slab_gap_eV": 2.045, "highest_filled_state_shares": {"O": 0.94, "Si": 0.0, "Hf": 0.04, "Hg": 0.02}, "lowest_empty_state_shares": {"O": 0.49, "Si": 0.02, "Hf": 0.01, "Hg": 0.48}, "threshold_shift_V": -1.913, "largest_force_left_eV_per_angstrom": 0.066, "dopants": {"Hg": {"effective_coordination_number": 2.43, "oxygen_bond_angstrom": 2.12, "share_of_its_oxygens_on_Si": 0.56, "share_of_its_oxygens_on_Hf": 0.4}}, "Si_O_Si_bridges": 40, "oxygens_on_one_Si": 16, "O_O_bonds": 1}, "structure_from_the_learned_potentials": {"cell_angstrom": [10.5, 10.5, 31.0], "elements": "O O Si O Si Si Si O O O O Si O O O O O O O Si O Si O Si O Si Si O O Si O Si O O O O O Si O O Si O Si Si O O Si O O O O Si Si O O O Si O Si O O O O O O O O Si O Si Si O Hf O O Hf O Hf O O Hf O Hf O O O O O Hf Hf O O Hf O O O O Hf O O Hf O O O O O O O Hf Hf O O O O Hf O Hf O Hf Hf O O Hf Hf Hf O O Hf O O Hf O Hf O O O O Hf O Hf O O O O Hg Hg O Hg O Hg Hg O Hg O O O O Hg Hg Hg Hg O O O Hg O O Hg", "tags": "011100011011011010010101011011011011110001000101111110110001100010011101221111111222212112211211212112111122122121222221122211212222211122112121111111111111111111111111", "positions_angstrom": [[1.367, 3.552, 9.249], [3.362, 4.84, 10.561], [6.877, 4.829, 9.759], [1.419, 1.289, 13.714], [2.68, 0.043, 7.453], [1.785, 3.06, 7.752], [7.221, 2.867, 6.137], [3.424, 6.859, 19.796], [7.075, 9.08, 11.771], [1.906, 1.447, 7.685], [5.474, 0.294, 10.927], [3.549, 6.685, 18.161], [5.672, 4.278, 8.84], [8.428, 9.163, 14.05], [4.855, 3.709, 12.327], [3.459, 10.0, 8.799], [9.486, 3.09, 12.14], [0.466, 3.497, 6.827], [2.461, 7.602, 8.779], [8.077, 2.491, 11.601], [6.526, 1.433, 5.736], [8.322, 8.432, 12.59], [8.234, 2.994, 7.489], [7.009, 10.305, 10.705], [9.153, 5.465, 6.76], [4.595, 5.129, 11.598], [4.801, 0.21, 14.567], [6.089, 9.77, 6.97], [8.073, 0.997, 10.97], [4.222, 10.081, 11.687], [8.081, 5.749, 9.078], [0.391, 9.576, 11.136], [0.856, 5.269, 11.226], [5.876, 3.805, 6.35], [0.46, 0.681, 11.32], [9.568, 8.833, 11.65], [5.982, 5.639, 10.88], [1.878, 4.15, 10.664], [10.291, 7.312, 8.073], [7.688, 7.738, 7.548], [4.943, 3.433, 7.661], [6.26, 10.302, 15.106], [8.811, 6.591, 7.88], [9.366, 3.856, 6.607], [3.839, 0.305, 6.306], [3.893, 8.65, 10.934], [5.399, 0.698, 6.702], [1.899, 2.944, 11.748], [7.551, 3.555, 10.48], [5.993, 4.047, 14.657], [4.08, 6.233, 12.675], [6.453, 3.708, 16.213], [5.684, 2.962, 13.48], [5.242, 8.067, 8.76], [7.055, 2.414, 12.86], [9.989, 4.132, 20.05], [3.756, 8.474, 9.331], [8.5, 3.417, 5.218], [6.584, 8.789, 8.137], [3.061, 0.681, 11.602], [8.114, 6.855, 12.753], [1.533, 9.385, 7.157], [3.312, 3.668, 7.45], [7.314, 9.8, 9.186], [4.474, 9.752, 13.264], [0.505, 9.265, 9.55], [5.182, 1.82, 7.893], [7.369, 9.134, 15.321], [4.693, 5.575, 18.167], [1.705, 1.383, 12.092], [1.046, 8.33, 8.336], [1.547, 9.008, 12.166], [8.463, 9.664, 24.248], [4.965, 0.6, 25.775], [8.474, 9.395, 22.185], [8.486, 0.127, 20.603], [1.515, 9.414, 22.074], [4.977, 5.371, 20.283], [6.85, 1.378, 20.028], [1.232, 3.359, 16.724], [10.243, 2.884, 21.651], [10.21, 5.532, 23.966], [1.458, 4.413, 24.252], [3.213, 0.276, 23.964], [3.211, 5.523, 23.957], [1.379, 6.942, 21.445], [10.213, 0.281, 23.955], [6.818, 9.409, 20.228], [1.509, 0.146, 20.303], [6.713, 6.999, 25.348], [1.461, 0.598, 25.776], [5.206, 3.141, 17.071], [4.97, 0.203, 20.439], [1.458, 3.04, 25.726], [3.219, 1.362, 20.167], [10.25, 6.021, 14.382], [4.958, 3.042, 25.73], [8.324, 5.398, 20.336], [3.21, 2.998, 23.77], [8.511, 1.638, 21.924], [6.719, 2.814, 21.659], [8.46, 5.852, 25.782], [1.028, 5.36, 14.605], [1.428, 4.068, 22.164], [5.04, 0.256, 18.388], [10.156, 9.379, 20.187], [10.211, 8.255, 23.769], [6.712, 8.253, 23.765], [6.669, 7.962, 21.62], [10.212, 7.002, 25.354], [4.962, 5.85, 25.771], [5.007, 4.156, 22.082], [10.213, 3.005, 23.768], [8.414, 4.196, 22.11], [3.213, 6.997, 25.345], [3.212, 8.249, 23.761], [10.214, 1.748, 25.35], [6.714, 0.28, 23.958], [6.713, 1.746, 25.354], [3.153, 2.835, 21.612], [7.208, 5.022, 16.818], [8.463, 0.598, 25.776], [1.462, 9.663, 24.247], [3.212, 1.746, 25.354], [10.264, 8.046, 21.698], [3.287, 4.134, 20.105], [8.462, 8.294, 25.722], [3.187, 7.992, 21.56], [4.961, 8.291, 25.719], [8.464, 3.04, 25.724], [4.962, 4.408, 24.251], [6.713, 5.528, 23.96], [8.462, 4.415, 24.254], [1.68, 0.071, 18.228], [8.581, 6.889, 21.714], [5.038, 1.66, 21.846], [1.464, 8.292, 25.72], [4.963, 9.662, 24.247], [7.514, 2.448, 16.179], [3.463, 9.989, 17.626], [1.464, 5.851, 25.778], [6.675, 6.626, 20.065], [6.707, 3.001, 23.773], [6.705, 4.097, 20.071], [8.761, 5.523, 15.688], [3.234, 3.438, 17.067], [4.796, 1.75, 14.063], [8.726, 7.944, 17.91], [3.663, 0.03, 15.692], [1.227, 9.738, 14.692], [9.07, 5.116, 12.308], [10.077, 1.401, 19.844], [1.301, 5.361, 19.726], [4.888, 6.84, 21.812], [3.823, 8.069, 17.375], [3.251, 9.39, 20.047], [2.07, 6.174, 17.609], [7.058, 1.639, 17.985], [0.982, 3.285, 14.327], [0.291, 2.334, 18.164], [5.418, 6.963, 13.999], [6.68, 7.662, 15.369], [9.459, 6.499, 19.028], [8.14, 9.443, 16.719], [1.594, 6.992, 11.973], [1.338, 1.62, 21.716], [4.946, 9.366, 22.067], [1.374, 7.591, 16.149]]}, "structure_after_r2SCAN": {"cell_angstrom": [10.5, 10.5, 31.0], "elements": "O O Si O Si Si Si O O O O Si O O O O O O O Si O Si O Si O Si Si O O Si O Si O O O O O Si O O Si O Si Si O O Si O O O O Si Si O O O Si O Si O O O O O O O O Si O Si Si O Hf O O Hf O Hf O O Hf O Hf O O O O O Hf Hf O O Hf O O O O Hf O O Hf O O O O O O O Hf Hf O O O O Hf O Hf O Hf Hf O O Hf Hf Hf O O Hf O O Hf O Hf O O O O Hf O Hf O O O O Hg Hg O Hg O Hg Hg O Hg O O O O Hg Hg Hg Hg O O O Hg O O Hg", "tags": "011100011011011010010101011011011011110001000101111110110001100010011101221111111222212112211211212112111122122121222221122211212222211122112121111111111111111111111111", "positions_angstrom": [[1.367, 3.552, 9.249], [3.384, 4.86, 10.582], [6.884, 4.819, 9.756], [1.495, 1.326, 13.722], [2.68, 0.043, 7.453], [1.785, 3.06, 7.752], [7.221, 2.867, 6.137], [3.78, 6.863, 19.638], [7.101, 9.061, 11.775], [1.906, 1.447, 7.685], [5.506, 0.293, 10.904], [3.798, 6.66, 18.008], [5.672, 4.278, 8.84], [8.494, 9.192, 14.03], [4.866, 3.768, 12.394], [3.459, 10.0, 8.799], [9.483, 3.097, 12.1], [0.466, 3.497, 6.827], [2.461, 7.602, 8.779], [8.088, 2.478, 11.559], [6.526, 1.433, 5.736], [8.37, 8.444, 12.59], [8.234, 2.994, 7.489], [7.035, 10.291, 10.71], [9.153, 5.465, 6.76], [4.618, 5.162, 11.622], [4.87, 0.256, 14.543], [6.089, 9.77, 6.97], [8.112, 0.974, 10.953], [4.251, 10.098, 11.673], [8.081, 5.749, 9.078], [0.419, 9.59, 11.137], [0.862, 5.271, 11.205], [5.876, 3.805, 6.35], [0.498, 0.693, 11.33], [9.58, 8.861, 11.618], [6.013, 5.63, 10.887], [1.899, 4.162, 10.661], [10.291, 7.312, 8.073], [7.688, 7.738, 7.548], [4.943, 3.433, 7.661], [6.357, 10.389, 15.038], [8.811, 6.591, 7.88], [9.366, 3.856, 6.607], [3.839, 0.305, 6.306], [3.91, 8.666, 10.927], [5.399, 0.698, 6.702], [1.93, 2.956, 11.733], [7.554, 3.521, 10.425], [6.192, 4.058, 14.64], [4.134, 6.298, 12.67], [6.79, 3.708, 16.154], [5.747, 2.997, 13.493], [5.242, 8.067, 8.76], [7.042, 2.382, 12.788], [10.253, 4.102, 19.862], [3.756, 8.474, 9.331], [8.5, 3.417, 5.218], [6.584, 8.789, 8.137], [3.092, 0.697, 11.58], [8.22, 6.865, 12.79], [1.533, 9.385, 7.157], [3.312, 3.668, 7.45], [7.314, 9.8, 9.186], [4.537, 9.799, 13.243], [0.505, 9.265, 9.55], [5.182, 1.82, 7.893], [7.433, 9.199, 15.295], [4.902, 5.51, 17.956], [1.742, 1.4, 12.096], [1.046, 8.33, 8.336], [1.568, 9.006, 12.154], [8.76, 9.649, 24.079], [5.262, 0.584, 25.606], [8.77, 9.368, 22.015], [8.779, 0.114, 20.454], [1.821, 9.396, 21.9], [5.277, 5.351, 20.132], [7.155, 1.358, 19.867], [1.644, 3.394, 16.713], [10.522, 2.876, 21.494], [10.507, 5.517, 23.797], [1.755, 4.398, 24.083], [3.51, 0.261, 23.794], [3.508, 5.508, 23.788], [1.683, 6.943, 21.246], [10.51, 0.266, 23.786], [7.126, 9.383, 20.058], [1.776, 0.136, 20.175], [7.01, 6.984, 25.179], [1.758, 0.583, 25.607], [5.623, 3.061, 17.062], [5.286, 0.202, 20.281], [1.755, 3.025, 25.557], [3.51, 1.337, 20.019], [10.487, 6.009, 14.262], [5.254, 3.026, 25.561], [8.606, 5.379, 20.129], [3.507, 2.982, 23.601], [8.803, 1.618, 21.779], [7.025, 2.805, 21.494], [8.757, 5.837, 25.613], [1.282, 5.44, 14.577], [1.72, 4.063, 21.97], [5.336, 0.24, 18.225], [10.44, 9.354, 20.02], [10.508, 8.24, 23.6], [7.008, 8.238, 23.596], [6.967, 7.942, 21.453], [10.509, 6.987, 25.185], [5.259, 5.835, 25.602], [5.297, 4.144, 21.899], [10.51, 2.99, 23.599], [8.708, 4.186, 21.926], [3.51, 6.982, 25.176], [3.509, 8.234, 23.592], [10.51, 1.733, 25.181], [7.01, 0.265, 23.789], [7.01, 1.731, 25.184], [3.449, 2.815, 21.451], [7.485, 5.064, 16.746], [8.76, 0.583, 25.607], [1.759, 9.648, 24.078], [3.509, 1.731, 25.185], [10.564, 8.036, 21.544], [3.591, 4.098, 19.921], [8.758, 8.278, 25.552], [3.501, 7.982, 21.394], [5.258, 8.276, 25.55], [8.761, 3.025, 25.555], [5.258, 4.393, 24.082], [7.01, 5.513, 23.791], [8.759, 4.4, 24.084], [1.904, 0.071, 18.104], [8.9, 6.874, 21.486], [5.35, 1.646, 21.68], [1.761, 8.277, 25.551], [5.26, 9.647, 24.078], [7.918, 2.52, 16.042], [3.706, 9.934, 17.614], [1.761, 5.836, 25.608], [6.948, 6.619, 19.887], [7.004, 2.986, 23.604], [6.997, 4.083, 19.897], [9.029, 5.582, 15.62], [3.643, 3.4, 17.126], [4.828, 1.814, 14.09], [8.864, 7.977, 17.798], [3.753, 0.024, 15.664], [1.314, 9.82, 14.774], [9.055, 5.078, 12.359], [10.368, 1.387, 19.71], [1.584, 5.308, 19.628], [5.187, 6.816, 21.67], [4.056, 8.028, 17.185], [3.544, 9.376, 19.837], [2.273, 6.199, 17.553], [7.393, 1.539, 17.793], [1.313, 3.342, 14.403], [0.608, 2.324, 18.049], [5.464, 7.029, 13.995], [6.722, 7.74, 15.358], [9.684, 6.452, 18.744], [8.206, 9.522, 16.684], [1.543, 7.002, 11.961], [1.62, 1.61, 21.562], [5.234, 9.348, 21.878], [1.496, 7.66, 16.215]]}, "run_times": ["melt and quench of 2 cells with the learned potential PET-MAD, 64 runs (168 atoms): 2,185 to 7,542 s each on 4 vCPUs (AMD EPYC, Intel Xeon).", "r²SCAN relaxation, 117 runs (168 atoms): 182 to 1,627 s each on 16 vCPUs (AMD EPYC, Intel Xeon).", "HSE06 single point, 3 runs (168 atoms): 560 to 1,955 s each on 16 vCPUs (AMD EPYC, Intel Xeon)."]}